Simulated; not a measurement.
{"material": "AlN with La on 33.3% of the cation sites, as a (0001) film at -3% biaxial strain", "series": ["AlN with 16 X on cation sites, in a cell of 48 formula units, as a film at -3% strain: the element X changes", "AlN with n La on cation sites, in a cell of 48 formula units, as a film at -3% strain: the number n changes", "AlN with 16 La on cation sites, in a cell of 48 formula units, as a film: the strain changes"], "method": "Plane-wave PAW DFT in our DFT code, with static nuclei, in a neutral periodic cell of 48 formula units, Al32La16N48. Structures were searched with the learned potential PET-MAD, which also proposed the steps, and relaxed on r²SCAN+rVV10's forces at the k-point (¼, ¼, ¼). Values in r²SCAN, PBEsol and LDA are each relaxed again in that functional, on its own lattice, and HSE06's are single points on the r²SCAN+rVV10 structures. Energies, gaps and charges are taken on four k-points that include Γ, after a search for lower electronic states, which also tries spin in the main method, and in the others if the gap is narrow. A gap is between the last filled and the first empty level there, a defect's included. The smooth cutoff is centred at 570 eV, or 510 eV in HSE06. The film is a bulk cell with no surfaces, whose plane is held at this strain from the same composition's stress-free wurtzite phase (positive is tensile). Its height is free. The cations are in one fixed quasi-random arrangement. Coordinations are Hoppe's effective ones, with their weighted bond lengths. The dopants' and vacancies' sites aren't searched again in the reversed state, so it can differ in energy.", "known_errors": ["The checks against measurements give mean differences, for r²SCAN+rVV10 unless another method is named. Our marks were set beforehand. A value's is in brackets, and changes between compositions or stresses have to be within 50% of their size, with 80% going the right way.", "The polarisation, against the remanent one of AlScN, AlBN, AlYN, AlGdN, GaScN and ZnMgO films: 7% off on 15 values (mark 10%); the changes are 37% off; 6 of 6 go the right way. This met our marks.", "The steepest slope of a uniform reversal's energy against its polarisation, in stress-free cells, against alloy films' coercive fields: 4.0 times as large on 9 values (mark 50%). This missed our marks. In clamped AlScN it's 6 times. Films switch by nuclei and moving walls.", "That slope's relative changes, against those of coercive fields: the changes are 39% off; 12 of 14 go the right way. This met our marks.", "Barriers have no measured values. Other dopants weren't checked, nor the effects of vacancies.", "VASP's r²SCAN+rVV10 differs by 1% on 6 barriers (of 228 meV per formula unit on average).", "In undoped crystals, on 24 barriers (of 409 meV per formula unit on average), the differences from the RPA are 3% for r²SCAN+rVV10, 4% for r²SCAN, 8% for PBEsol, 4% for LDA and 2% for HSE06.", "The free path is searched twice, the second time harder, and the lower sound one is kept. ", "Our DFT code warns that the Berry phases' mesh is coarse, but 2×2×4 k-points changed 7 polarisations by 0.2% at most.", "Another quasi-random arrangement of the dopants changed 12 uniform barriers by 4% on average, and 19 meV per formula unit at most."], "starting_state": {"r²SCAN+rVV10": {"a_A": 3.276, "c_A": 5.544, "c_over_a": 1.692, "mean_u": 0.3725, "least_and_most_buckling_of_a_column_A": [0.3, 0.99], "volume_per_cation_site_A3": 25.77, "by_element": {"Al": {"coordination": 3.9, "bond_A": 1.909, "bader_charge_e": 2.47}, "La": {"coordination": 4.0, "bond_A": 2.359, "bader_charge_e": 1.78}, "N": {"coordination": 2.9, "bond_A": 1.934, "bader_charge_e": -2.24}}, "mean_stress_in_the_plane_GPa": -7.5}, "gap_eV": {"r²SCAN+rVV10": 2.29, "HSE06": 3.05}}, "uniform_reversal": {"by the layered hexagonal structure": {"motion": "Each buckled layer flattens, and buckles the other way.", "no_band_to_a_reversed_state": "In r²SCAN+rVV10 the reversed state had 1 of its 24 columns turn back. It ended with a mean buckling of 0.64 Å the reversed way, 0 columns flat, and its atoms 0.35 Å rms sideways from their sites."}}, "run_times": ["one route's r²SCAN+rVV10 relaxations and elastic bands in our DFT code, with starts and steps from PET-MAD (96 atoms): 1,053 s on 8 vCPUs (Intel Xeon).", "r²SCAN+rVV10 single points in our DFT code, with a search for lower electronic states and Bader charges (96 atoms): 268 s on 8 vCPUs (Intel Xeon).", "the phases, bands and saddle relaxed again in r²SCAN, in our DFT code, with steps from PET-MAD (96 atoms): 286 s on 8 vCPUs (Intel Xeon).", "r²SCAN single points in our DFT code, with a search for lower electronic states (96 atoms): 25 s on 8 vCPUs (Intel Xeon).", "the phases, bands and saddle relaxed again in PBEsol, in our DFT code, with steps from PET-MAD (96 atoms): 210 s on 8 vCPUs (Intel Xeon).", "PBEsol single points in our DFT code, with a search for lower electronic states (96 atoms): 23 s on 8 vCPUs (AMD EPYC).", "the phases, bands and saddle relaxed again in LDA, in our DFT code, with steps from PET-MAD (96 atoms): 314 s on 8 vCPUs (Intel Xeon).", "LDA single points in our DFT code, with a search for lower electronic states (96 atoms): 17 s on 8 vCPUs (AMD EPYC).", "HSE06 single points in our DFT code, with a search for lower electronic states (96 atoms): 374 s on 16 vCPUs (AMD EPYC 9755)."]}